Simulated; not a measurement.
{"material": "PdSn₃ with Al on 12 of 24 Sn sites", "family": "alloyed compounds of solder joints and wire bonds", "design": {"compound": "PdSn3", "pad_additive": "none", "pad_percent": 50, "solder_additive": "Al", "solder_percent": 50}, "formula": "Pd2Sn3Al3", "started_from": "a measured structure of the plain compound (Solid State Sciences 6, 147, 2004; Crystallography Open Database 1536193)", "space_group_of_that_start": "Cmce", "method": "r²SCAN, at 0 K, with the cell and atoms relaxed and without spin–orbit coupling", "check_against_measurements": {"summary": "For plain compounds the change of volume passed its check against diffraction, where differences between two missed by 1.6 percentage points (root mean square, 106 crystals), or 2.1 for those of Fe and Co (19). So did an additive's effect on it in alloys without Fe or Co, missing by 0.8 in 10 series. The heat was compared with calorimetry on 52 crystals, and on 11 additions, whose effects it missed by 3.7 kJ for each mole of atoms, against a bar of 2.5, and the energy above rivals is unchecked.", "properties": {"change of volume": {"bar": "missed, with an error in an additive's effect of 1.01 percentage points in alloys with Fe or Co, the only ones that missed, against a bar of 1 and 1.7 for predicting no change", "least_change_taken_as_resolved": "2.2 percentage points"}, "heat of reaction": {"bar": "missed, with an error in a change of 11 kJ for each mole of atoms, against a bar of 8 and 27 for predicting no change", "least_change_taken_as_resolved": "11.1 kJ/mol of atoms"}}}, "warnings": "The compound is in the lowest of the ordered structures that were tried, which isn't always the one that is known, and it may form only when hot or under pressure. Most measured compounds of Cu, Ni, Fe and Co give out more heat than is calculated, so a positive heat needn't mean that one doesn't form. The rivals are the elements and a list of binary compounds, calculated in the same way, with no solid solutions or ternary compounds. Phonons aren't tested.", "volume_change_on_forming_from_the_solid_elements_percent": 1.0, "heat_of_formation_kJ_per_mole_of_atoms": -33.59, "energy_above_its_rivals_kJ_per_mole_of_atoms": 15.25, "rivals_lowest_mixture_by_shares_of_the_atoms": {"Sn": 0.375, "Pd2Al3": 0.625}, "largest_move_of_an_atom_on_relaxing_angstrom": 0.95, "largest_strain_of_the_cells_shape_percent": 2.7, "passes_the_test_of_stability": false, "test_of_stability": "On relaxing, no atom moves by over 0.6 Å and the cell's shape strains by at most 12%. The crystal also lies at most 5 kJ for each mole of atoms above its rivals, or, if the compound without additives already lies above its own rivals, at most 5 kJ more than that.", "volume_cubic_angstrom_per_atom": 20.234, "density_g_per_cm3": 6.667, "structure_before_relaxing": {"cell_angstrom": [[8.8175, 0.0, 0.0], [-0.0409, 8.8175, 0.0], [-2.1942, -2.2044, 8.2582]], "symbols": ["Pd", "Pd", "Pd", "Pd", "Al", "Al", "Al", "Al", "Al", "Sn", "Sn", "Sn", "Sn", "Al", "Sn", "Sn", "Pd", "Pd", "Pd", "Pd", "Al", "Al", "Sn", "Al", "Al", "Al", "Sn", "Sn", "Al", "Sn", "Sn", "Sn"], "fractional_positions": [[0.0427, 0.0427, 0.1708], [0.4573, 0.4573, 0.8292], [0.4573, 0.9573, 0.8292], [0.5427, 0.0427, 0.1708], [0.5895, 0.2504, 0.0], [0.4105, 0.7496, 0.0], [0.7496, 0.9105, 0.0], [0.2504, 0.0895, 0.0], [0.83375, 0.16445, 0.3372], [0.16625, 0.83555, 0.6628], [0.33555, 0.16625, 0.6628], [0.66445, 0.83375, 0.3372], [0.33485, 0.00415, 0.3372], [0.66515, 0.99585, 0.6628], [0.49585, 0.66515, 0.6628], [0.50415, 0.33485, 0.3372], [0.5427, 0.5427, 0.1708], [0.9573, 0.9573, 0.8292], [0.9573, 0.4573, 0.8292], [0.0427, 0.5427, 0.1708], [0.0895, 0.7504, 0.0], [0.9105, 0.2496, 0.0], [0.2496, 0.4105, 0.0], [0.7504, 0.5895, 0.0], [0.33375, 0.66445, 0.3372], [0.66625, 0.33555, 0.6628], [0.83555, 0.66625, 0.6628], [0.16445, 0.33375, 0.3372], [0.83485, 0.50415, 0.3372], [0.16515, 0.49585, 0.6628], [0.99585, 0.16515, 0.6628], [0.00415, 0.83485, 0.3372]]}, "structure_after_relaxing": {"cell_angstrom": [[8.8735, 0.0039, -0.0062], [-0.0374, 8.605, 0.0066], [-2.2145, -2.1453, 8.4798]], "symbols": ["Pd", "Pd", "Pd", "Pd", "Al", "Al", "Al", "Al", "Al", "Sn", "Sn", "Sn", "Sn", "Al", "Sn", "Sn", "Pd", "Pd", "Pd", "Pd", "Al", "Al", "Sn", "Al", "Al", "Al", "Sn", "Sn", "Al", "Sn", "Sn", "Sn"], "fractional_positions": [[0.03792, 0.04328, 0.16562], [0.46919, 0.46277, 0.83733], [0.46885, 0.96277, 0.83749], [0.54408, 0.04188, 0.16378], [0.58996, 0.25237, 0.00869], [0.51768, 0.75208, 0.00048], [0.7516, 0.96779, 0.00295], [0.25163, 0.0705, 0.00348], [0.82997, 0.16094, 0.31493], [0.1692, 0.8619, 0.67534], [0.39706, 0.16381, 0.64476], [0.66149, 0.84014, 0.35688], [0.3285, -0.02463, 0.31665], [0.67122, 0.97384, 0.67748], [0.47823, 0.66445, 0.637], [0.54787, 0.33758, 0.35553], [0.54647, 0.54416, 0.16772], [0.95367, 0.96555, 0.83868], [0.94755, 0.46026, 0.83911], [0.03942, 0.54694, 0.16936], [-0.01616, 0.75265, -0.00277], [0.91321, 0.25249, 0.00597], [0.25155, 0.39526, 0.00494], [0.75141, 0.53785, 0.00606], [0.33063, 0.63658, 0.31583], [0.66782, 0.37097, 0.67965], [0.84031, 0.6607, 0.63936], [0.13574, 0.33908, 0.35144], [0.83044, 0.50246, 0.31826], [0.16838, 0.50023, 0.68074], [0.92168, 0.16554, 0.63846], [0.00342, 0.83783, 0.34878]]}, "additives_sites": "One ordered arrangement, the lowest that the learned potential PET-MAD found on relaxing candidates. It also gave the starting volume.", "unused_percentage": "Where the design's additive is \"none\", nothing is added, and the percentage beside it has no effect.", "run_times": ["search of arrangements with the learned potential PET-MAD (32 atoms): 313 s on 16 vCPUs (Intel Xeon).", "r²SCAN relaxation of the cell (32 atoms): 1,555 s on 16 vCPUs (AMD EPYC).", "r²SCAN relaxation of the cell (32 atoms): 1,575 s on 60 vCPUs (Intel Xeon).", "r²SCAN bands in the DFT code (32 atoms): 108 s on 60 vCPUs (Intel Xeon)."]}